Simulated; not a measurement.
{"formula": "Rb2NiRhF6", "space_group": "I4/mmm", "property": "magnetic ordering temperature, exchange couplings and magnons", "method": {"name": "r²SCAN+U (U = 2.4 eV on Ni) fit to collinear orders' energies, with a classical Monte Carlo", "program": "The DFT code and UppASD 6.0.2", "known_error": "On oxides and fluorides with a U it was mostly too low, and came within a quarter of the measured ordering temperature for 7 of 9 in our first test but only 1 of 11 in a second, where it gave 0.1 to 2 times the measured one, and it was far too high for a ferromagnetic iodide."}, "notes": ["The magnons are from linear spin-wave theory without anisotropy.", "The Curie–Weiss temperature is much rougher than an ordering temperature, and can have the wrong sign where couplings compete.", "A coupling's neighbours are the number of such pairs that an atom of its first site has, on average.", "With a U the couplings and magnons may still be too strong. Classical spins order too low, which can hide that in the temperature.", "The remaining notes are on the crystal's structure and ground state.", "r²SCAN+U can choose the wrong magnetic order, or give one to a crystal that really has none."], "caution": "Some of these results are doubtful; see the notes after them.", "values": {"neel_temperature_K": 165, "mean_field_temperature_K": 265, "curie_weiss_temperature_K": -210, "model_keeps_the_order": true, "magnon_bandwidth_meV": 143, "fastest_magnon_speed_km_per_s": 25, "slowest_magnon_speed_km_per_s": 11, "mean_spins_with_what_they_induce_μB": {"Ni": 2.0, "Rh": 1.0}, "chief_couplings": [{"pair": "Ni–Rh", "distance_Å": 4.08, "neighbours": 2, "spins": "parallel", "J_meV": 3.5}, {"pair": "Ni–Rh", "distance_Å": 4.21, "neighbours": 4, "spins": "opposed", "J_meV": -16.8}, {"pair": "Rh–Rh", "distance_Å": 5.86, "neighbours": 8, "spins": "opposed", "J_meV": 0.24}, {"pair": "Rh–Rh", "distance_Å": 5.96, "neighbours": 4, "spins": "parallel", "J_meV": -0.38}, {"pair": "Ni–Ni", "distance_Å": 5.96, "neighbours": 4, "spins": "parallel", "J_meV": -1.9}]}, "structure": {"cell": {"a": 5.955, "c": 8.152}, "sites": [["Rb", "4d", 0, 0.5, 0.25], ["Ni", "2a", 0, 0, 0], ["Rh", "2b", 0, 0, 0.5], ["F", "4e", 0, 0, 0.2518], ["F", "8h", 0.2371, 0.2371, 0]], "relaxed_in": "r²SCAN+U (U = 2.4 eV on Ni)", "starting_structure": "a calculated one from the Alexandria database"}, "ground_state": {"method": "r²SCAN+U", "program": "dft", "energy_above_hull_meV_per_atom": 91, "magnetic_order": "antiferromagnetic"}, "notes_on_the_results": {"notes": ["Those differ slightly, which adds to the error of any difference between the runs, and can by itself fail a check.", "The couplings are from the energies of collinear orders, with the relaxed crystal held. 14 runs were made, in cells of up to 20 atoms, of which 1 is left out, for moments that changed their sizes or directions. The k-meshes have 64 to 125 points.", "They are fitted to E = −Σ J e·e over pairs of unit vectors, so a positive J favours parallel spins. There are 7 couplings, out to 7.2 Å, which take in those of longer bonds. Of the couplings, 2 are too small to tell from none, and taken as none. The fit misses the energies by 0.29 meV per spin, where those energies span 74 meV per spin.", "All of one atom's couplings add up to: Ni +66.3, Rh +70.7 meV. In such a sum each counts as positive where it favours this order. In the model, parallel spins lie 66 meV per spin above this order, with the structure held.", "In the model this order is stable against every small turn, so no spiral, canting or other order lies lower.", "With the same couplings, quantum spins that all had one S would have mean-field and Curie–Weiss temperatures (S + 1)/S times as large as these classical ones. But the model's moments differ in size, and if the real spins do too, no such factor holds.", "The remaining notes are on the crystal's structure and ground state.", "The crystal has moments on Rh, which has no U, and in our tests on such compounds the gap in r²SCAN+U was typically a third of HSE06's.", "The ground state leaves out spin–orbit coupling, which is strong on Rh, and can change or remove the moments, and with them the order and any gap."]}, "run_times": {"this_property": ["r²SCAN+U single point, 11 runs (spin-polarised): from 13 s (10 atoms, 5×5×5 k-mesh) to 57 s (20 atoms, 64 k-points) on 4 vCPUs (Intel Xeon), summing to 5.5 min.", "r²SCAN+U single point, 2 runs (20 atoms, 64 k-points, spin-polarised): 13 to 22 s each on 16 vCPUs (Intel Xeon).", "r²SCAN+U single point (20 atoms, 72 k-points, spin-polarised): 2.4 min on 4 vCPUs (Intel Xeon).", "UppASD, classical Heisenberg Monte Carlo temperature scan with the model's ground state and spin waves (4 spins and 28 couplings per cell, supercells of some thousands of spins): 22 s on 16 vCPUs (AMD EPYC).", "Together these used 47 vCPU-minutes."]}}